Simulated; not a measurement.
{"formula": "CaCo4Sn4Ge2", "space_group": "I-42m", "property": "magnetic ordering temperature, exchange couplings and magnons", "method": {"name": "r²SCAN linear response, with a classical Monte Carlo", "program": "The DFT code and UppASD 6.0.2"}, "notes": ["The spins are turned slightly, with all the electrons free to relax, and the energy is mapped on E = −Σ J e·e over pairs of unit vectors, so a positive J favours parallel spins.", "The Curie–Weiss temperature is much rougher than an ordering temperature, and can have the wrong sign where couplings compete.", "A coupling's neighbours are the number of such pairs that an atom of its first site has, on average.", "The values leave out spin–orbit coupling.", "The remaining notes are on the crystal's structure and ground state.", "r²SCAN puts the magnetic metals Cr, Fe and Co too low in energy beside many of their compounds, so one that has been made can seem unstable, most of all where that element is among its competing phases. r²SCAN puts grey tin, the reference for Sn, about 0.1 eV per atom too far below white tin, the metal (against the real difference in Mehl et al., arXiv:2010.07168). So a metal's formation energy can be about 0.1 eV too high for each Sn atom, as our fit to measured intermetallics also finds, with a wide scatter. That changes its energy above the hull only where elemental Sn is a competing phase."], "caution": "Some of these results are doubtful; see the notes after them.", "values": {"curie_temperature_K": 6.2, "mean_field_temperature_K": 7.1, "curie_weiss_temperature_K": 7.1, "model_keeps_the_order": true, "magnon_bandwidth_meV": 50, "mean_spins_with_what_they_induce_μB": {"Co": 0.1}, "chief_couplings": [{"pair": "Co–Co", "distance_Å": 2.62, "neighbours": 2, "J_meV": 0.19}, {"pair": "Co–Co", "distance_Å": 3.19, "neighbours": 1, "J_meV": 0.14}, {"pair": "Co–Co", "distance_Å": 4.7, "neighbours": 2, "J_meV": 0.07}, {"pair": "Co–Co", "distance_Å": 4.74, "neighbours": 4, "J_meV": 0.07}, {"pair": "Co–Co", "distance_Å": 6.52, "neighbours": 4, "J_meV": 0.08}, {"pair": "Co–Co", "distance_Å": 6.52, "neighbours": 4, "J_meV": 0.0}, {"pair": "Co–Co", "distance_Å": 6.89, "neighbours": 8, "J_meV": 0.03}]}, "structure": {"cell": {"a": 6.377, "c": 9.416}, "sites": [["Ca", "2a", 0, 0, 0], ["Co", "8i", 0.1766, 0.1766, 0.4293], ["Sn", "8i", 0.1781, 0.1781, 0.7051], ["Ge", "4c", 0, 0.5, 0]], "relaxed_in": "r²SCAN", "starting_structure": "a calculated one from the Open Quantum Materials Database"}, "ground_state": {"method": "r²SCAN", "program": "dft", "energy_above_hull_meV_per_atom": 66, "magnetic_order": "ferromagnetic", "kind_of_order_is_decided_in_this_method": false}, "notes_on_the_results": {"notes": ["No d or f shell in it has a moment of over 0.25 μB, so the model takes the atoms with the largest moments for its spins. Such moments needn't act as rigid spins, so its temperatures may be far off.", "In this calculation it is a metal.", "All of one atom's couplings add up to: Co +1.83 meV. The model fades them out between 12 and 24 Å, and each sum is of the faded ones, though the chief couplings are given whole.", "In the model this order is stable against every small turn, so no spiral, canting or other order lies lower.", "Moments this small change their size as they turn, which the model leaves out, so the temperatures may be wrong by a factor of two or more.", "The magnons are from linear spin-wave theory without anisotropy, and the stiffness D of ħω = Dq² is 195 meV Å², the geometric mean of three principal values that run from 130 to 240. That is an exchange stiffness A of 0.16 pJ/m. But the long waves depend too much on distant couplings for that to be given as a value. The higher magnons would be broadened by the electrons' spin flips. The model holds these small moments at a fixed size, so its magnons may be far off.", "The response is on a k-mesh of 512 points, with a smearing of 0.1 eV.", "A metal's distant couplings converge slowly. In our test on 142 metals of up to 16 atoms, by the force theorem, a k-mesh 1.5 times as fine, with the couplings faded out by 36 Å, changed the mean-field temperature by a median 1%. It changed those stiffnesses and magnon speeds that we would give as values by a median 3%, and one in ten by over 14%, and it reversed the order's stability against small turns in 9 of the metals.", "The remaining notes are on the crystal's structure and ground state.", "The magnetic order is undecided, since the lowest states are too close to rank with confidence. DFT often gives a metal weak moments that the real one lacks, so this one's may not be real."]}, "run_times": {"this_property": ["r²SCAN single point (11 atoms, 75 k-points, spin-polarised, light settings): 17 s on 4 vCPUs (AMD EPYC).", "r²SCAN single point with exchange couplings (11 atoms, 8×8×8 k-mesh, spin-polarised): 7.0 min on 16 vCPUs (Intel Xeon).", "UppASD, classical Heisenberg Monte Carlo temperature scan with the model's ground state and spin waves (4 spins and 2,452 couplings per cell, supercells of some thousands of spins): 6.0 min on 2 vCPUs (AMD EPYC).", "Together these used 2.1 vCPU-hours."]}}